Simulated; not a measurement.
{"formula": "Cs4GeTe6", "space_group": "P2_1/c", "property": "band gap", "method": {"name": "HSE06, without phonons or spin–orbit coupling, but for the values that name the coupling", "program": "dft", "known_error": "In our tests on 150 semiconductors to which it gave 1 to 4 eV, HSE06 missed the measured gap by 0.3 eV on average, and was up to about 1 eV too narrow in ionic ones."}, "notes": ["HSE06's band edges were sought on its k-mesh, at points where the ground state's bands lie at or near their edges, and where its own levels pointed to a narrower gap. So a place that symmetry doesn't fix is usually taken from those bands, and is only rough.", "The change that spin–orbit coupling makes to the gap is from HSE06 made self-consistent with it.", "In our tests on 16 gaps under 4 eV, HSE06 with the coupling was 0.2 eV narrower than measured on average, and it can be 1 eV narrower in an ionic crystal.", "Coordinates of k are in the reciprocal axes of the conventional cell."], "values": {"band_gap_eV": 1.67, "gap_type": "indirect, but nearly direct", "valence_top_at": "near k = (0.12, 0.01, 0.39)", "conduction_bottom_at": "near k = (0.06, 0, −0.36)", "least_direct_gap_eV": 1.68, "least_direct_gap_at": "near k = (0.08, 0, −0.42)", "band_gap_with_spin_orbit_eV": 1.6, "gap_type_with_spin_orbit": "direct, or nearly so", "least_direct_gap_with_spin_orbit_eV": 1.6}, "structure": {"cell": {"a": 7.861, "b": 13.988, "c": 17.822, "beta": 103.4}, "sites": [["Cs", "4e", 0.0183, 0.182, 0.3698], ["Cs", "4e", 0.1861, 0.6032, 0.4966], ["Cs", "4e", 0.3476, 0.0552, 0.7992], ["Cs", "4e", 0.4096, 0.5832, 0.9046], ["Ge", "4e", 0.2597, 0.1495, 0.1527], ["Te", "4e", 0.0224, 0.2217, 0.6648], ["Te", "4e", 0.0824, 0.0682, 0.5737], ["Te", "4e", 0.1433, 0.5048, 0.699], ["Te", "4e", 0.3414, 0.1595, 0.0216], ["Te", "4e", 0.4402, 0.7065, 0.2608], ["Te", "4e", 0.4887, 0.7052, 0.1123]], "relaxed_in": "r²SCAN+rVV10", "starting_structure": "a calculated one from the Materials Project"}, "ground_state": {"method": "r²SCAN+rVV10", "program": "dft", "energy_above_hull_meV_per_atom": 0, "band_gap_eV": 1.23, "band_gap_with_spin_orbit_eV": 1.19, "magnetic_order": "none"}, "notes_on_the_results": {"notes": ["At their nearest, the two edges' k-points lie 0.09 Å⁻¹ apart."]}, "run_times": {"this_property": ["HSE06 single point with band energies, 2 runs (44 atoms, 4 k-points, bands at 3 k-points): 2.5 to 2.9 min each on 32 vCPUs (Intel Xeon).", "HSE06+SOC single point with band energies (44 atoms, 4 k-points, bands at 3 k-points): 26 min on 32 vCPUs (Intel Xeon).", "Together these used 17 vCPU-hours."]}}